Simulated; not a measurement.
{"step": "CoCp(CO)2* → Co(CO)2* + (Cp)*", "covered_by": "Co*, 9 in the cell, or 6.1 a nm²", "abbreviations": {"Cp": "cyclopentadienyl, C5H5"}, "face": "CoSi₂(111)", "about": "Part of a network of reactions for the thermal atomic layer deposition of CoSi2 on itself. The slab was cut from the crystal at rev-vdW-DF2's lattice (a = 5.349 Å), and is 10.7 Å thick, with its lowest 50% of atoms held and Si outermost. In rev-vdW-DF2 it had the lowest surface energy of 18 endings of 9 low-index faces that aren't polar, each in its smallest cell, at chemical potentials midway between those of the film's equilibria with its two neighbouring solids. In rev-vdW-DF2's tests of this slab with Cl, CO and an adatom, a finer k-mesh than the energies' moved an energy of adsorption by up to 0.02 eV (1.6%), a wider cell (where the site was the same) by 0.01 eV (1.2%), and more held layers by 0.09 eV (7.5%), where the percentages are of those energies' mean size.", "method": "Plane-wave PAW DFT in our DFT code. rev-vdW-DF2 made the structures and vibrations, from starts that learned potentials proposed, and r²SCAN+rVV10, optB88-vdW and RPBE are single points on those structures. optB88-vdW is close kin to rev-vdW-DF2, so their agreement shows little. RPBE has no dispersion, so it binds large fragments too weakly, to the slab and to each other. A star marks what is adsorbed. Energies are electronic, with no zero-point energy unless they say so. PET-MAD ran with D3 dispersion. The slab is Co48Si96, with its lowest 72 atoms held, in a cell of 1.49 nm² by 27.5 Å, with a dipole correction. Its k-mesh is 2×2 shifted for structures and 3×3 shifted for energies, which are extrapolated from a Gaussian smearing of 0.2 eV. Each energy had a search for lower electronic states. rev-vdW-DF2's also tested for a magnet, and the other methods have spin only where it found one. But r²SCAN+rVV10, which favours magnets, was tried with spin on this layer in any case. In a bond or a structure the slab's atoms are marked (s) and the layer's (l), and z is from the slab's highest atom under the layer alone. Atoms count as bonded within 1.22 times the sum of their covalent radii plus 0.1 Å, and hollows of different stacking aren't told apart. Wavenumbers are with the slab held still, so by the reduced mass the stretch of a bond to one of its atoms is too low, by up to about half where that atom is much the lighter. The layer is held still too, so the stretch of a heavy atom's bond to one of its light atoms can be several times too low. The layer serves as the surface. Its atoms stay near their places in the lowest arrangement found in which all touch the slab, and none of the slab's moves by over about 1.8 Å. Each energy is taken against that layer alone. Whatever the equation names is added to the whole layer. Whether such a layer would form, or last at a process's temperature, isn't tested here. Each reactant and product is at its lowest found, in a cell of its own with the whole layer.", "the_layer_alone_in_rev-vdW-DF2": {"copies_by_their_bonds": {"Co to 3 Co and 4 Si": 9}}, "search": "The learned potential PET-MAD began 32 scans, and refined the lowest. DFT tried 2 of its lowest paths, and a lower one may exist. Moves between sites are taken to be faster than the step.", "known_errors": ["Against 15 barriers of small molecules on Ru, Rh, Ir and NiAl, derived from measurements (three are those of functionals that match molecular beams, one of them RPBE), the mean absolute error was 0.41 eV (46% of the mean size) in rev-vdW-DF2, 0.50 (55%) in r²SCAN+rVV10, 0.35 (39%) in optB88-vdW and 0.16 (18%) in RPBE. On average rev-vdW-DF2 put the 7 from the gas 0.56 eV (77%) too low, the 5 splittings on the surface 0.29 eV (31%) too low and the 3 recombinations 0.28 eV (22%) too high. In rev-vdW-DF2, 29 differences between them of over 0.2 eV (0.87 on average) were 58% off, and 86% had the right sign. So rev-vdW-DF2 missed our pass mark (0.2 eV and 25%, with differences under 50% off and 85% right in sign). RPBE met it. Trends between faces are barely tested. No measured case had a halogen, a precursor or a large ligand, or was on Mo or a silicide.", "In all 26 whole reactions that were checked against tabulated enthalpies (of metal halides, carbonyls and RuO₄), all four methods put the way from the gaseous precursor to the film too far uphill, by a mean 1.6 to 1.9 eV a molecule (47% to 57% of the mean size). Their spread doesn't show this error, and how it's shared among the steps is unknown.", "That check is of clean faces. Among spectators only two values were checked, water's binding among O on Ru and CO's barrier to burning among O on Rh (with 0.44 of a layer, against the measured 0.5), and the mean absolute error was 0.18 eV (20% of the mean size) in rev-vdW-DF2, 0.33 (37%) in r²SCAN+rVV10, 0.18 (21%) in optB88-vdW and 0.27 (30%) in RPBE. These are too few for a pass.", "A lower arrangement may exist. A fragment that is no step's reactant has seldom had such a start.", "Of 161 random states and tops on covered faces, a search twice as long from another seed found one lower by over 0.1 eV for 29 (18%), by 1.12 eV at most, and only a higher one for 25. It found one for 1 of the 2 that had none.", "In 14 random cases with no spin in the narrower cells, VASP's r²SCAN+rVV10 gave the saddles' heights over their two ends within 0.008 eV of this program's on average (1.0% of their mean size), and 0.04 eV at worst."], "outcome": "The top is a saddle that was converged on DFT's forces, with a negative curvature along its mode. DFT relaxations from its two sides gave the structures before and after it. Those could stop at 0.05 eV/Å, so either may be a shelf and no true minimum.", "top_above_the_reactants_eV": {"covered": {"rev-vdW-DF2": 0.95, "r²SCAN+rVV10": 0.34, "optB88-vdW": 0.88, "RPBE": 0.75, "range": "0.61 eV, 84% of their mean size (0.61 eV without RPBE)"}, "clean": {"rev-vdW-DF2": 0.69, "r²SCAN+rVV10": 0.84, "optB88-vdW": 0.72, "RPBE": 0.81}}, "top_above_the_free_molecule_eV": {"covered": {"rev-vdW-DF2": -2.17, "r²SCAN+rVV10": -2.61, "optB88-vdW": -2.17, "RPBE": -0.58, "range": "2.03 eV, 108% of their mean size (0.44 eV without RPBE)", "signs": "agree"}, "clean": {"rev-vdW-DF2": -0.64, "r²SCAN+rVV10": -0.79, "optB88-vdW": -0.6, "RPBE": 0.86}}, "rise_of_the_top_from_the_clean_face_eV": {"rev-vdW-DF2": -1.54, "r²SCAN+rVV10": -1.83, "optB88-vdW": -1.56, "RPBE": -1.44, "range": "0.39 eV, 24% of their mean size (0.29 eV without RPBE)", "signs": "agree"}, "rates": {"about": "By transition-state theory, at kT/h over the highest in free energy of the top and the two sides, with no tunnelling, diffusion or count of equivalent paths. Where two fragments meet, a constant is per site, and is to be multiplied by both coverages. The adsorbate's atoms vibrate harmonically on a rigid slab, with imaginary modes and those under 50 cm⁻¹ raised to that, which understates the entropy of what is loosely bound. They leave out the layer's own vibrations and the entropy of its arrangements. The products apart have no energy here, so no rise to them is counted.", "°C": [200, 300, 400], "forward": {"rev-vdW-DF2_zero_point_change_to_the_top_eV": -0.06, "rev-vdW-DF2_prefactor_over_the_top_at_300_°C_per_s": "4.3e+13", "log10_rate_constant_per_s": {"rev-vdW-DF2": [4.0, 5.7, 7.0], "r²SCAN+rVV10": [10.5, 11.1, 11.5], "optB88-vdW": [4.8, 6.4, 7.5], "RPBE": [6.2, 7.5, 8.5], "range": [6.5, 5.4, 4.5], "range_without_RPBE": [6.5, 5.4, 4.5]}}, "from_the_gas": {"about": "Of an ideal gas that is trapped at every collision, and then either leaves or takes this step, on 15 sites a nm².", "collisions_per_site_and_s_at_10_Pa": [6000.0, 5500.0, 5000.0], "log10_chance_per_collision": {"rev-vdW-DF2": [0.0, 0.0, 0.0], "r²SCAN+rVV10": [0.0, 0.0, 0.0], "optB88-vdW": [0.0, 0.0, 0.0], "RPBE": [0.0, -0.1, -0.4], "range": [0.0, 0.1, 0.4], "range_without_RPBE": [0.0, 0.0, 0.0]}}}, "in_rev-vdW-DF2": {"apart": {"CoCp(CO)2*": "Co to 4 Co; C to 1 Co (×4)"}, "along_the_path": {"before": {"eV_against_the_top_on_the_structures_mesh": -0.41, "parting_Co1–C2_Å": 2.0, "bonded": "Co to 2 Co and 1 Si; C to 1 Co (×7)"}, "top": {"eV_against_the_top_on_the_structures_mesh": 0.0, "parting_Co1–C2_Å": 2.79, "bonded": "Co to 2 Co and 1 Si; C to 1 Co (×7)"}, "after": {"eV_against_the_top_on_the_structures_mesh": -0.83, "parting_Co1–C2_Å": 3.92, "bonded": "Co to 3 Co and 3 Si; C to 1 Co (×6)"}}, "at_the_top": {"bonds_to_the_slab_Å": {"Co1–Si(s)": [2.21], "Co1–Co(l)": [2.4, 2.41], "C2–Co(l)": [2.15], "C4–Co(l)": [2.13], "C6–Co(l)": [2.13], "C8–Co(l)": [2.13], "C10–Co(l)": [2.13], "C12–Co(l)": [1.82], "C14–Co(l)": [1.84]}, "own_bonds_Å": {"C2–C4": 1.43, "C4–C6": 1.43, "C6–C8": 1.43, "C2–C10": 1.43, "C8–C10": 1.43, "Co1–C12": 1.95, "C12–O13": 1.18, "Co1–C14": 1.92, "C14–O15": 1.18}, "bader_charge_e": -0.7, "bader_charges_e": {"Co1": 0.28, "C2": -0.09, "C4": -0.08, "C6": -0.09, "C8": -0.09, "C10": -0.08, "C12": 0.66, "O13": -1.09, "C14": 0.66, "O15": -1.09}, "work_function_eV": {"the_layer_alone": 4.77, "with_it": 4.73}, "moment_of_the_cell_μB": 0.86, "wavenumbers_cm-1": "88i 11i 38 46 84 104 109 142 162 226 240 241 265 279 360 394 412 418 427 542 550 781 795 805 817 827 880 895 956 980 1012 1023 1104 1210 1328 1330 1378 1394 1788 1800 2938 3035 3047 3142 3142", "structure_Å": "Co1 0.00 0.00 1.72; C2 -2.63 0.01 2.65; H3 -1.58 0.02 2.99; C4 -3.45 1.17 2.51; H5 -3.11 2.21 2.57; C6 -4.79 0.72 2.35; H7 -5.68 1.36 2.30; C8 -4.79 -0.71 2.35; H9 -5.67 -1.35 2.31; C10 -3.44 -1.15 2.52; H11 -3.10 -2.18 2.58; C12 0.13 1.91 2.13; O13 0.28 2.37 3.21; C14 0.12 -1.87 2.15; O15 0.25 -2.42 3.19; Si(s) -1.28 0.01 -0.08; Co(l) -0.09 1.96 0.32; Co(l) -0.08 -1.94 0.32; Co(l) -3.59 0.01 0.74"}}, "doubts": ["Some of these results are doubtful; see the notes after them."], "notes_on_the_results": {"doubts": ["CoCp(CO)2* has a moment in r²SCAN+rVV10 that differs from rev-vdW-DF2's by over 2 μB, so that energy may include the slab's own magnetism.", "In rev-vdW-DF2 1 of 4 starts of CoCp(CO)2* didn't stay as they were. The lowest of those became CoCp(CO)* + CO*, 0.15 eV above the given state, which may be short-lived.", "On PET-MAD 31 of 112 starts of CoCp(CO)2* broke up, so it may split as it lands. Its state is only the lowest that stayed whole.", "The top has a moment in r²SCAN+rVV10 that differs from rev-vdW-DF2's by over 2 μB, so that energy may include the slab's own magnetism.", "The layer alone has a moment in r²SCAN+rVV10 that differs from rev-vdW-DF2's by over 2 μB, so that energy may include the slab's own magnetism."]}, "run_times": ["a search for a fragment's layers with the learned potential PET-MAD (179 atoms): 6,278 s on 16 vCPUs (AMD EPYC).", "anneals by molecular dynamics, and relaxations with a learned potential, and not DFT (153 atoms): 101 s on one shared H100.", "relaxations with a learned potential, and not DFT (153 atoms): 1 s on one shared H100.", "rev-vdW-DF2 relaxation of a slab in our DFT code, 5 runs (153 atoms): 226 to 503 s each on 16 vCPUs (AMD EPYC, Intel Xeon).", "rev-vdW-DF2 single point on a slab in our DFT code, with a search for lower electronic states, 2 runs (153 atoms): 104 to 1,539 s each on 16 vCPUs (Intel Xeon).", "a search for a fragment's poses with the learned potential PET-MAD (168 atoms): 4,061 s on 16 vCPUs (Intel Xeon).", "a search for a step's saddles with the learned potential PET-MAD (168 atoms): 5,618 s on 16 vCPUs (AMD EPYC).", "rev-vdW-DF2 search for a saddle and its ends in our DFT code, with the learned potential PET-MAD choosing the steps (168 atoms): 4,411 s on 16 vCPUs (AMD EPYC).", "r²SCAN+rVV10 single point on a slab in our DFT code, with a search for lower electronic states (153 atoms): 1,046 s on 16 vCPUs (Intel Xeon).", "optB88-vdW single point on a slab in our DFT code, with a search for lower electronic states (153 atoms): 204 s on 16 vCPUs (Intel Xeon).", "RPBE single point on a slab in our DFT code, with a search for lower electronic states (153 atoms): 80 s on 16 vCPUs (AMD EPYC).", "r²SCAN+rVV10 single point on a slab in our DFT code, with a search for lower electronic states, 2 runs (153 to 168 atoms): 597 to 1,867 s each on 32 vCPUs (AMD EPYC).", "rev-vdW-DF2 single point on a slab in our DFT code, with a search for lower electronic states (168 atoms): 503 s on 32 vCPUs (AMD EPYC).", "optB88-vdW single point on a slab in our DFT code, with a search for lower electronic states (168 atoms): 574 s on 32 vCPUs (AMD EPYC).", "RPBE single point on a slab in our DFT code, with a search for lower electronic states (168 atoms): 1,138 s on 32 vCPUs (AMD EPYC).", "rev-vdW-DF2 force constants of an adsorbate by finite differences in our DFT code, 3 runs (168 atoms): 1,626 to 3,730 s each on 16 vCPUs (AMD EPYC, Intel Xeon)."]}